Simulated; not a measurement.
{"material": "amorphous Si₀.₆Al₀.₄O₁.₁N₀.₄₇ on 4H-SiC", "family": "amorphous insulators on GaN and silicon carbide", "design": {"channel": "4H-SiC", "host": "Si", "guest": "Al", "share": 0.4, "nitrogen": 0.3}, "what": "one cell of amorphous Si₀.₆Al₀.₄O₁.₁N₀.₄₇", "formula": "Al19N23O52Si29", "method": "Quenched from the melt with the learned potential PET-MAD, which also gave the vibrations, and relaxed with its cell in r²SCAN (our DFT code). The gap with vibrations is from one snapshot, so its difference from the gap at rest is noisy. A gap is at Γ. It passes over one filled level for every 20 anions, and up to as many empty ones that are spread over fewer than ten atoms. The optical permittivity is from r²SCAN in VASP.", "check_against_measurements": {"summary": "Barriers for holes were compared with 18 photoemission values from three groups, mostly of simple oxides on GaN. A change of insulator within one group's values was 0.63 eV off, against 1.03 eV for predicting no change, but among the metal oxides alone it was hardly better than predicting no change. Barriers for electrons failed the same check (1.6 eV off, no better than no change), and oxynitrides, the interface's own dipole and the other properties are unchecked.", "properties": {"barrier for holes": {"bar": "missed, with an error in a change of 0.63 eV, where 0.5 was allowed and predicting no change gives 1.03", "least_change_taken_as_resolved": "0.65 eV"}}, "failed": {"barrier for electrons": "an error in a change of 1.63 eV, against a bar of 0.50 and 1.60 for predicting no change"}}, "known_limit": "Against 12 measured cases on GaN and SiC, ten of this method's conduction edges were within about 0.8 eV, as often high as low. MgO's was about 3 eV too low, and that of an oxide of Al and Ti 1.5 eV too high. So a change in the barrier for electrons between insulators was no better than predicting none.", "caveats": ["By our own rule, a cell is partly crystallised if its cations' strongest Bragg peak is over half a perfect crystal's. Glassy ones have 0.15 to 0.4 of it, and some lie between.", "The hybrid's gaps of these glasses can miss those of real films by about 2 eV either way. Silica's is 9.9 eV against a measured 8.9 (Afanas'ev and Stesmans, 2000), and MgO's barriers on GaN are 2.3 eV for holes and 0.1 for electrons, against a measured 1.2 and 2.8 (Supardan and colleagues, 2019)."], "quench_ps": 13.8, "partly_crystallised": false, "density_g_cm3": 2.4, "optical_permittivity_zz": 2.598, "gap_ev": {"r2scan": 3.494, "hse06": 4.406, "dielectric_dependent_pbe0": 6.365, "dielectric_dependent_pbe0_with_vibrations": 6.353}, "cations": {"Al": {"anions_around": 4.053, "median_bond_angstrom": 1.828}, "Si": {"anions_around": 3.966, "median_bond_angstrom": 1.648}}, "largest_force_left_ev_angstrom": 0.058, "structure_from_learned_potential": {"lattice_angstrom": [[12.018, 0.0, 0.0], [0.0, 12.018, 0.0], [0.0, 0.0, 12.018]], "sites_fractional": [["O", 0.5535, 0.6424, 0.4536], ["Si", 0.1268, 0.0806, 0.9373], ["O", 0.3548, 0.5774, 0.3857], ["Si", 0.1096, 0.1626, 0.5236], ["Si", 0.3377, 0.4054, 0.7849], ["Si", 0.595, 0.9365, 0.8522], ["Al", 0.2005, 0.7401, 0.0749], ["O", 0.6585, 0.4427, 0.4033], ["N", 0.7293, 0.2929, 0.242], ["O", 0.497, 0.8707, 0.5457], ["Si", 0.4501, 0.1616, 0.149], ["Si", 0.6814, 0.7426, 0.748], ["Si", 0.4595, 0.9719, 0.6354], ["Si", 0.9297, 0.4672, 0.1074], ["O", 0.0506, 0.4458, 0.5532], ["O", 0.0451, 0.9682, 0.981], ["Al", 0.867, 0.042, 0.605], ["O", 0.8702, 0.9838, 0.756], ["Al", 0.7199, 0.5148, 0.7625], ["O", 0.1505, 0.1915, 0.2021], ["O", 0.3752, 0.3155, 0.6898], ["Si", 0.8661, 0.2515, 0.2158], ["Al", 0.3919, 0.5875, 0.1255], ["O", 0.0237, 0.556, 0.1594], ["Al", 0.078, 0.118, 0.2984], ["Si", 0.6983, 0.3115, 0.3802], ["Al", 0.9288, 0.228, 0.4553], ["Si", 0.3462, 0.5116, 0.5008], ["O", 0.0434, 0.6803, 0.3481], ["N", 0.8141, 0.3186, 0.4627], ["O", 0.2586, 0.3999, 0.5105], ["O", 0.399, 0.4556, 0.0729], ["Al", 0.5885, 0.5051, 0.5161], ["O", 0.8722, 0.5643, 0.429], ["O", 0.2537, 0.0428, 0.9596], ["N", 0.6079, 0.2143, 0.4372], ["O", 0.0721, 0.7976, 0.107], ["Al", 0.1398, 0.5318, 0.0593], ["O", 0.4887, 0.6167, 0.2264], ["N", 0.2273, 0.6181, 0.165], ["N", 0.2191, 0.4704, 0.7433], ["O", 0.3665, 0.2379, 0.0776], ["Si", 0.4912, 0.901, 0.3975], ["Si", 0.2937, 0.5917, 0.7235], ["Si", 0.1151, 0.5887, 0.2729], ["Si", 0.4782, 0.1715, 0.3952], ["N", 0.4258, 0.7974, 0.3438], ["Si", 0.868, 0.0517, 0.2299], ["O", 0.6389, 0.862, 0.4037], ["O", 0.1506, 0.6466, 0.9647], ["N", 0.4069, 0.5327, 0.7928], ["O", 0.3316, 0.9907, 0.6032], ["O", 0.7908, 0.6611, 0.7667], ["O", 0.8582, 0.175, 0.8575], ["Si", 0.4398, 0.7953, 0.991], ["O", 0.846, 0.7776, 0.3845], ["Si", 0.7775, 0.0931, 0.7902], ["Al", 0.0942, 0.2759, 0.1043], ["Si", 0.6945, 0.2184, 0.1194], ["O", 0.7773, 0.9661, 0.2818], ["N", 0.0805, 0.2056, 0.9695], ["O", 0.0721, 0.0674, 0.8092], ["N", 0.7034, 0.5008, 0.6153], ["O", 0.6669, 0.0508, 0.8605], ["O", 0.8075, 0.5051, 0.077], ["Al", 0.7191, 0.4398, 0.9787], ["O", 0.1697, 0.0698, 0.4337], ["O", 0.9547, 0.7129, 0.5657], ["N", 0.0062, 0.5709, 0.7707], ["N", 0.9952, 0.9952, 0.2172], ["O", 0.0094, 0.3556, 0.7868], ["O", 0.5287, 0.8915, 0.9635], ["Si", 0.3259, 0.3552, 0.0314], ["O", 0.5308, 0.0814, 0.6164], ["N", 0.6245, 0.508, 0.8839], ["N", 0.7548, 0.1313, 0.6594], ["Si", 0.3123, 0.2806, 0.5759], ["Al", 0.7949, 0.4643, 0.4952], ["O", 0.4587, 0.4496, 0.533], ["O", 0.8229, 0.4462, 0.8535], ["Al", 0.3157, 0.0584, 0.4737], ["O", 0.0066, 0.7937, 0.7974], ["O", 0.4543, 0.2177, 0.2702], ["N", 0.9574, 0.3394, 0.1543], ["O", 0.6909, 0.7743, 0.6202], ["O", 0.3301, 0.3372, 0.8987], ["Al", 0.9953, 0.2141, 0.8449], ["Al", 0.5996, 0.7673, 0.5145], ["O", 0.6941, 0.8476, 0.8296], ["Si", 0.4537, 0.6638, 0.3461], ["Al", 0.1061, 0.6811, 0.831], ["Al", 0.9262, 0.6898, 0.7041], ["Al", 0.6411, 0.157, 0.5722], ["N", 0.37, 0.2036, 0.4798], ["N", 0.0798, 0.2654, 0.4302], ["N", 0.4567, 0.6604, 0.9854], ["Si", 0.066, 0.9286, 0.1218], ["Al", 0.0833, 0.4541, 0.6899], ["O", 0.1984, 0.2123, 0.615], ["N", 0.8159, 0.1391, 0.129], ["Si", 0.5133, 0.59, 0.8685], ["N", 0.1412, 0.4735, 0.3355], ["N", 0.3189, 0.8386, 0.0387], ["O", 0.5786, 0.1506, 0.1106], ["O", 0.0028, 0.4727, 0.9809], ["O", 0.6962, 0.3051, 0.0177], ["Al", 0.991, 0.9398, 0.83], ["Si", 0.9331, 0.6823, 0.4333], ["O", 0.8125, 0.9593, 0.502], ["O", 0.1932, 0.3897, 0.0647], ["O", 0.1922, 0.9701, 0.1527], ["Si", 0.1196, 0.3994, 0.4445], ["O", 0.2314, 0.7025, 0.7644], ["O", 0.3139, 0.6067, 0.5905], ["Si", 0.2981, 0.9767, 0.0715], ["Si", 0.9554, 0.466, 0.8533], ["Si", 0.7768, 0.8919, 0.3938], ["O", 0.5626, 0.687, 0.7791], ["N", 0.4474, 0.0302, 0.3889], ["O", 0.401, 0.0363, 0.1309], ["O", 0.4957, 0.9301, 0.76], ["N", 0.9826, 0.1253, 0.5645], ["N", 0.9192, 0.1607, 0.3156]]}, "structure_after_r2scan": {"lattice_angstrom": [[11.954, -0.145, -0.064], [-0.145, 12.174, -0.088], [-0.064, -0.088, 11.801]], "sites_fractional": [["O", 0.5573, 0.6462, 0.457], ["Si", 0.1279, 0.0791, 0.9327], ["O", 0.3597, 0.5739, 0.3805], ["Si", 0.1091, 0.1633, 0.5266], ["Si", 0.3375, 0.4095, 0.7851], ["Si", 0.5971, 0.9362, 0.8617], ["Al", 0.1973, 0.7403, 0.0791], ["O", 0.6583, 0.44, 0.4017], ["N", 0.7273, 0.2905, 0.2394], ["O", 0.5044, 0.8789, 0.5508], ["Si", 0.4468, 0.1641, 0.1449], ["Si", 0.684, 0.7457, 0.7555], ["Si", 0.4588, 0.975, 0.6433], ["Si", 0.93, 0.4624, 0.1085], ["O", 0.0485, 0.4392, 0.548], ["O", 0.0425, 0.9689, 0.9796], ["Al", 0.8681, 0.0399, 0.6036], ["O", 0.8694, 0.9798, 0.7563], ["Al", 0.7176, 0.5197, 0.7642], ["O", 0.147, 0.1919, 0.1983], ["O", 0.3788, 0.3211, 0.6899], ["Si", 0.8633, 0.2494, 0.215], ["Al", 0.3924, 0.5901, 0.1277], ["O", 0.0245, 0.5528, 0.1611], ["Al", 0.0738, 0.1248, 0.2994], ["Si", 0.6977, 0.3103, 0.3803], ["Al", 0.9275, 0.2293, 0.4584], ["Si", 0.3475, 0.5098, 0.497], ["O", 0.048, 0.6795, 0.3486], ["N", 0.8168, 0.3219, 0.4617], ["O", 0.2606, 0.3962, 0.5066], ["O", 0.4004, 0.4572, 0.0802], ["Al", 0.5916, 0.5088, 0.5139], ["O", 0.8713, 0.5639, 0.4186], ["O", 0.2532, 0.0368, 0.9553], ["N", 0.6078, 0.2134, 0.4409], ["O", 0.0701, 0.7998, 0.107], ["Al", 0.1393, 0.5309, 0.0578], ["O", 0.4946, 0.6255, 0.2259], ["N", 0.228, 0.6196, 0.1674], ["N", 0.2179, 0.47, 0.7418], ["O", 0.361, 0.2406, 0.0783], ["Si", 0.4914, 0.9028, 0.4015], ["Si", 0.2929, 0.5913, 0.7223], ["Si", 0.1184, 0.5873, 0.2743], ["Si", 0.4771, 0.1691, 0.3963], ["N", 0.424, 0.7964, 0.3524], ["Si", 0.8643, 0.0515, 0.2249], ["O", 0.6413, 0.8622, 0.404], ["O", 0.1479, 0.6459, 0.9653], ["N", 0.4057, 0.5365, 0.7939], ["O", 0.33, 0.9862, 0.6068], ["O", 0.791, 0.6642, 0.7744], ["O", 0.8633, 0.1733, 0.8559], ["Si", 0.4398, 0.796, 0.998], ["O", 0.8467, 0.7743, 0.3749], ["Si", 0.7797, 0.0885, 0.7916], ["Al", 0.0931, 0.2747, 0.0989], ["Si", 0.6927, 0.2181, 0.1117], ["O", 0.7751, 0.961, 0.273], ["N", 0.0876, 0.2053, 0.9597], ["O", 0.0752, 0.059, 0.8024], ["N", 0.7086, 0.5065, 0.6137], ["O", 0.671, 0.0496, 0.868], ["O", 0.8082, 0.5022, 0.0813], ["Al", 0.7176, 0.4398, 0.9788], ["O", 0.166, 0.0686, 0.4384], ["O", 0.952, 0.7119, 0.5629], ["N", 0.0035, 0.569, 0.7671], ["N", 0.9923, 0.9986, 0.2151], ["O", 0.0054, 0.3556, 0.7824], ["O", 0.53, 0.8927, 0.9741], ["Si", 0.3249, 0.358, 0.0343], ["O", 0.5233, 0.0895, 0.6305], ["N", 0.623, 0.5119, 0.8878], ["N", 0.7535, 0.1215, 0.658], ["Si", 0.3139, 0.2816, 0.5754], ["Al", 0.7971, 0.466, 0.4923], ["O", 0.4608, 0.4527, 0.5321], ["O", 0.8191, 0.4473, 0.8519], ["Al", 0.3135, 0.0556, 0.4777], ["O", 0.007, 0.791, 0.7959], ["O", 0.4559, 0.2157, 0.2702], ["N", 0.9569, 0.3358, 0.1521], ["O", 0.696, 0.7802, 0.6267], ["O", 0.3313, 0.3419, 0.8993], ["Al", 0.9998, 0.2126, 0.8339], ["Al", 0.6023, 0.7727, 0.5192], ["O", 0.6953, 0.848, 0.8422], ["Si", 0.4566, 0.6665, 0.3486], ["Al", 0.1052, 0.6805, 0.8293], ["Al", 0.9235, 0.6874, 0.7026], ["Al", 0.6369, 0.1572, 0.5784], ["N", 0.3685, 0.2004, 0.4809], ["N", 0.0818, 0.26, 0.4258], ["N", 0.4552, 0.6632, 0.9892], ["Si", 0.0638, 0.9296, 0.1221], ["Al", 0.081, 0.4524, 0.687], ["O", 0.1991, 0.2164, 0.6191], ["N", 0.811, 0.138, 0.1244], ["Si", 0.5137, 0.5932, 0.8722], ["N", 0.1438, 0.4731, 0.3351], ["N", 0.3174, 0.838, 0.0426], ["O", 0.5728, 0.1552, 0.0992], ["O", 0.0023, 0.469, 0.9797], ["O", 0.6987, 0.3041, 0.0101], ["Al", 0.9915, 0.9354, 0.828], ["Si", 0.9326, 0.6817, 0.4275], ["O", 0.827, 0.9553, 0.4935], ["O", 0.1922, 0.3917, 0.0646], ["O", 0.1911, 0.9721, 0.1539], ["Si", 0.1211, 0.3945, 0.4404], ["O", 0.231, 0.7003, 0.7624], ["O", 0.3119, 0.6038, 0.5867], ["Si", 0.2959, 0.9752, 0.0707], ["Si", 0.9524, 0.4643, 0.85], ["Si", 0.7804, 0.888, 0.3863], ["O", 0.564, 0.6877, 0.7808], ["N", 0.4463, 0.029, 0.3918], ["O", 0.3994, 0.0388, 0.1295], ["O", 0.4967, 0.929, 0.7673], ["N", 0.9809, 0.134, 0.5729], ["N", 0.9135, 0.1597, 0.316]]}, "run_times": ["r²SCAN and HSE06 on the channel's crystal in our DFT code (8 atoms): 8 s on 16 vCPUs (Intel Xeon).", "melt, quench and vibrations of the glass with PET-MAD, 6 runs (123 atoms): 1,863 to 3,898 s each on 4 vCPUs (AMD EPYC).", "r²SCAN relaxation of the glass in our DFT code, 6 runs (123 atoms): 107 to 436 s each on 16 vCPUs (AMD EPYC, Intel Xeon).", "levels of the glass in our DFT code, once with HSE06 and twice with dielectric-dependent PBE0, 6 runs (123 atoms): 166 to 406 s each on 16 vCPUs (AMD EPYC, Intel Xeon).", "melt and quench of the insulator on the channel with PET-MAD, 10 runs (294 atoms): 638 to 1,647 s each on 16 vCPUs (AMD EPYC, Intel Xeon).", "r²SCAN relaxation of the stack in our DFT code, 10 runs (390 atoms): 145 to 636 s each on 16 vCPUs (AMD EPYC, Intel Xeon)."]}